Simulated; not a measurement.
{"formula": "Cs2ZrO3", "space_group": "Cmcm", "property": "electric field gradients and quadrupole couplings", "method": {"name": "r²SCAN", "program": "dft", "known_error": "In our tests on 74 crystals, 83 quadrupole couplings of various elements lay typically 10% from the measured ones, and within 25% four times in five, though small ones can be far off."}, "notes": ["The gradients are for atoms at rest. Vzz is the tensor's principal value of largest size. A coupling is the size of eQVzz/h, for the isotope's tabulated quadrupole moment Q (Stone, IAEA, INDC(NDS)-0833, 2021). A site's number counts its element's sites in the structure's order.", "The remaining notes are on the crystal's structure and ground state.", "The gap in r²SCAN is typically 20 to 30% too narrow, by our tests."], "caution": "Some of these results are doubtful; see the notes after them.", "structure": {"cell": {"a": 11.35, "b": 7.73, "c": 5.954}, "sites": [["Cs", "8g", 0.1632, 0.1459, 0.25], ["Zr", "4c", 0, 0.5833, 0.25], ["O", "4c", 0, 0.8313, 0.25], ["O", "8e", 0.3824, 0, 0]], "relaxed_in": "r²SCAN", "starting_structure": "a calculated one from the Materials Project"}, "values": {"sites": {"Cs": {"Vzz_1e21_V_per_m2": -5.89, "asymmetry": 0.51, "isotope": "133Cs", "quadrupole_coupling_size_MHz": 0.489, "highest_NQR_line_MHz": 0.102}, "Zr": {"Vzz_1e21_V_per_m2": -6.2, "asymmetry": 1.0, "isotope": "91Zr", "quadrupole_coupling_size_MHz": 26.4, "highest_NQR_line_MHz": 6.98}, "O1": {"Vzz_1e21_V_per_m2": -2.33, "asymmetry": 0.25, "Vzz_axis": "along b (towards a neighbouring Zr)", "isotope": "17O", "quadrupole_coupling_size_MHz": 1.44, "highest_NQR_line_MHz": 0.427}, "O2": {"Vzz_1e21_V_per_m2": 0.76, "asymmetry": 0.1, "Vzz_axis": "at 84° to its shortest bond (to Zr)", "isotope": "17O", "quadrupole_coupling_size_MHz": 0.469, "highest_NQR_line_MHz": 0.14}}}, "ground_state": {"method": "r²SCAN", "program": "dft", "energy_above_hull_meV_per_atom": 0, "magnetic_order": "none"}, "notes_on_the_results": {"notes": ["By Löwdin's projections, O1's p orbital along the axis of Vzz holds 1.61 electrons, and the two across it 1.64 each on average; O2's p orbital along the axis of Vzz holds 1.66 electrons, and the two across it 1.65 each on average. These counts move charge from anions to cations, so they compare only between sites with like neighbours, and to about 0.03 electron. In our tests an imbalance of under 0.2 electron followed the gradient poorly.", "Where the asymmetry is near 1, Vzz's sign and axis say little."]}, "run_times": {"this_property": ["r²SCAN single point with electric field gradients (12 atoms, 160 k-points): 10 s on 4 vCPUs (AMD EPYC).", "r²SCAN single point (12 atoms, 160 k-points): 20 s on 4 vCPUs (AMD EPYC).", "Together these used 2.0 vCPU-minutes."]}}